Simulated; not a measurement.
{"formula": "AgGa3(BO3)4", "space_group": "R32", "property": "magnetocrystalline anisotropy and orbital moments", "method": {"name": "r²SCAN with spin–orbit coupling, by second variation with a local stand-in for r²SCAN's exchange–correlation kernel in the spins' response", "program": "dft", "known_error": "On 20 ferromagnetic metals in our tests, given their measured structures and orders, it had the measured easy direction for 15 and the anisotropy constant within a factor of two for 10, but another order can reverse its sign."}, "notes": ["These values belong to the calculated collinear order, which may well not be the real one, and another order would have others.", "The finest k-mesh has 1,664 points, with 111 empty bands and a smearing of 0.1 eV.", "An element's sites are numbered as they come in the structure.", "The remaining notes are on the crystal's structure and ground state.", "Without a U, r²SCAN can turn an insulating oxide or halide with moments into a metal.", "r²SCAN can give a metal moments that are too large, or that the real one lacks, and can choose the wrong order."], "structure": {"cell": {"a": 9.453, "c": 7.402}, "sites": [["Ag", "3a", 0, 0, 0], ["Ga", "9d", 0.5539, 0, 0], ["B", "3b", 0, 0, 0.5], ["B", "9e", 0.4479, 0, 0.5], ["O", "9e", 0.592, 0, 0.5], ["O", "9e", 0.8547, 0, 0.5], ["O", "18f", 0.0293, 0.2175, 0.182]], "relaxed_in": "r²SCAN", "starting_structure": "a calculated one from the Alexandria database"}, "values": {"anisotropy_constant_MJ_per_m3": null}, "ground_state": {"method": "r²SCAN", "program": "dft", "energy_above_hull_meV_per_atom": 86, "magnetic_order": "ferromagnetic"}, "notes_on_the_results": {"notes": ["None of the figures below is given as a value, since it is an oxide or a halide that comes out as a metal, which is often false and then spoils the anisotropy.", "Spin–orbit coupling is added to the collinear state by second variation. In r²SCAN the spin moments within atomic spheres are Ag 0.52, O3 0.15 μB. The net spin moment gives μ₀M = 0.12 T.", "The spins come out lying in the plane at right angles to c. Along c they cost 0.74 meV per magnetic atom more, so K = −0.62 MJ/m³, to within about 0.02 from the k-points and their smearing.", "Orbital moments within atomic spheres, in second variation, with the spins along c and then along a, and positive where parallel to the atom's spin: Ag 0.087 and 0.134 μB."]}, "run_times": {"this_property": ["r²SCAN single point with force-theorem magnetic anisotropy, 2 runs (20 atoms, 208 k-points, spin-polarised): 63 s and 3.2 min (1,664-point k-mesh for the non-self-consistent bands) on 16 vCPUs (AMD EPYC).", "pymatgen, Ewald sums of magnetic dipoles: 1 s on 4 vCPUs (Intel Xeon).", "Together these used 68 vCPU-minutes."]}}